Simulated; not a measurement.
{"property": "capture of carriers at a defect's level", "host": "silicon", "formula": "Si", "space_group": "Fd-3m", "defect": "Ge on a site of Si next to Pt on a site of Si", "symbol": "Ge_Si–Pt_Si", "level": "(0/-1)", "series": ["Capture at the levels of Ge_Si–Pt_Si in silicon", "Capture at the (0/-1) level of Ge_Si in silicon, alone and with a neighbouring defect", "Capture at the (0/-1) level of Pt_Si in silicon, alone and with a neighbouring defect"], "method": "Every value is calculated by DFT, and not measured, in our plane-wave PAW DFT code. Each is under its method's name: the screened hybrid HSE06; DD-r²SCAN, which is r²SCAN with a share of 1/ε∞ = 0.089 of unscreened exact exchange; the middle-range hybrid HISS; or plain r²SCAN, whose gap is too narrow. The cell has 216 sites, on r²SCAN's lattice, with a shifted 2×2×2 k-mesh and smooth cutoffs centred on 330 eV (HSE06 and HISS) and 570 eV (DD-r²SCAN and r²SCAN). Each charge's start came from a search of many sites, shapes and spins in r²SCAN and HSE06, on an earlier build. HSE06 relaxed those starts. To find two states that a downhill path joins, one charge's structure is then given the other charge and relaxed. Each method relaxed both states at those spins, and followed each along the line through the minima, with closed shells kept unpolarised. Lower electronic states were searched for at both minima's structures, and not at the other points. The points take a looser SCF tolerance than the default, which moved a test's energy by under 0.2 meV. Where the carrier leaves its orbital on the defect, the difference of the two curves is extended as a straight line. Levels have Kumagai and Oba's correction (Phys. Rev. B 89, 195205), and count from that method's own band edges. Cross-sections follow Alkauskas, Yan and Van de Walle (Phys. Rev. B 90, 075202), on each method's anharmonic curves. All take HSE06's electron–phonon coupling with the bands within 26 meV of the edge, uncorrected for the cell's charge, and a point charge's Sommerfeld factor at HSE06's harmonic mean mass. That analysis is by our own code. There is no spin–orbit coupling, dispersion term, vibrational entropy or narrowing of the gap by vibrations.", "lab_check": {"result": "This kind missed most of the marks that were set before it was compared with measurements. Only its levels passed. The figures are HSE06's, mostly for Si, Ge and GaN, and no gate oxide or silicon nitride was checked.", "levels": "Passed in HSE06 and DD-r²SCAN, and missed in the other two. 55 of 57 were found, and missed by 0.13 eV on average (10% of the gap), and by up to 0.67. DD-r²SCAN's missed by 0.13, HISS's by 0.18 and r²SCAN's by 0.28. Differences within a host missed by 0.14 eV, which is 90% of their mean size, though those over 0.2 eV had the right sign in 93% of pairs. The only three in oxides (Ga₂O₃ and ZnO) were all about 0.4 eV too shallow (34 to 71% of their depth). HSE06's gaps of GaN and AlN are 8% too narrow, and the other hybrids' 5 to 16% too wide. Oxides' gaps may be further off.", "relaxation_energies": "Missed. 20 were too large by 0.17 eV on average (53% of the measured mean), as an offset and not a factor, and the other hybrids' were larger still. In GaN about 0.07 eV of that comes from how the measured ones are defined. Changes within a host were good to 28%, and those over 0.1 eV had the right sign in 96% of pairs. Ten phonon energies were 37% too low, largely as they leave out the ions beyond the cell.", "light": "Missed. All 16 energies were too low, by 0.45 eV on average (17%; DD-r²SCAN's missed by 12% and HISS's by 11%) and by up to 1.3 in ZnO, though changes over 0.2 eV within a host all had the right sign. Ten widths in GaN were within 11% on average, but their order was unreliable.", "cross_sections": "Missed badly. 30 of 44 got a value. The 16 that release under three times their relaxation energy were off by a median factor of 10, and by up to 10⁵. The other 14 were off by a median factor of about 6,000, and by up to 10¹⁰ or more, nearly all too low, as were all 7 at attractive centres.", "barriers": "Missed. The cross-sections' own had a value for only 11, which missed by 0.02 eV on average, or as much as their size. Of the 16 classical barriers on the curves, 8 were under 0.1 eV, and the rest were 0.12 to 2.3 eV. So a high barrier or a small cross-section here doesn't show that the real capture is slow."}, "known_error": "A random sample, of 69 levels of 25 defects, was repeated in HSE06 in a cell about twice as large, at one k-point. In gaps over 2 eV the levels moved by 0.3% of the gap on average, the relaxation energies by 1.5% of their mean and the barriers by 5% of theirs. In narrower gaps those were 1.3%, 7% and 27%, the last mostly in a few cases. Cross-sections typically moved under twofold, but at worst by over 10⁵ (in Ge). By the later, fuller set of those repeats, about one in nine distances between the minima, and one in seven Huang–Rhys factors, moved by 10% or more. Searching 26 crossings in all coordinates changed their barriers by about 20% of their mean, and lowered 5 by over 0.1 eV. In a small cell, VASP's HSE06 repeated 172 sums of the two relaxation energies to 0.3% of their mean in the wider gaps, and to 0.5% in the narrower. In one more it ended in another electronic state, and was 55% higher. A barrier that rests on an extended curve is rough. Searching 61 defects again, with three times the random moves, found a lower state at 7 of their 183 stable charges (4%).", "definitions": "Q is the mass-weighted distance along the straight line from the higher charge's minimum (x = 0) to the lower's (x = 1). A charge's relaxation energy is its energy at the other's structure above its own minimum. Its phonon energy is from the cell's curvature along Q about that minimum, and its Huang–Rhys factor counts the phonons in its relaxation. A barrier on the curves is the least classical energy at which the two states meet, with the carrier at its band's edge. Tunnelling or a crossing off the line can make a real activation energy far lower, and a repulsive centre's field adds to it. Marcus's is (released − λ)²/4λ, for the mean relaxation energy λ, where the two are within twofold. A capture is inverted if it releases more than the final charge's relaxation energy. Light's energies are vertical ones, between the level and that band's edge. They're given where they lie in the gap and both charges keep the carrier on the defect, and don't show that it glows. A width is at half height, for a Gaussian. It takes one vibration along the line for all those in the cell, and so is narrower than they would give wherever soft and stiff ones both take part. A cross-section is for direct capture by many phonons alone, into one final structure, and is the coefficient over √(3kT/m), with the density-of-states mass. It leaves out capture through excited or hydrogen-like states, other vibrations, Auger capture and light, so a real one can be far larger. The carrier is taken to be in its band, though many oxides trap holes by themselves. A host's atom between the sites, with an empty site beside it, has sometimes just swung aside by about 1 Å, with its bonds whole. A small v is a vacancy.", "notes_with_values_in_HSE06_unless_they_name_another_method": ["Some of these results are doubtful; see the notes after them."], "band_gap_eV": {"HSE06": 1.14, "DD-r²SCAN": 1.15, "HISS": 1.42, "r²SCAN": 0.77}, "level_above_valence_band_eV": {"HSE06": 0.93, "DD-r²SCAN": 0.9, "HISS": 1.08, "r²SCAN": 0.73}, "distance_between_the_minima_u½Å": {"HSE06": 3.32, "DD-r²SCAN": 3.02, "HISS": 3.12, "r²SCAN": 2.97}, "longest_move_of_an_atom_Å": {"HSE06": 0.2, "DD-r²SCAN": 0.19, "HISS": 0.19, "r²SCAN": 0.18}, "states": [{"charge": 0, "net_spin_μB": 0, "structure_in_HSE06": "One Ge lies on a 4-fold site of Si, with 3 Si at 2.36 to 2.46 Å and 1 Pt at 2.41 Å. One Pt lies on a 4-fold site of Si, with 3 Si at 2.33 to 2.34 Å and 1 Ge at 2.41 Å. Those two atoms are 2.41 Å apart.", "relaxation_energy_eV": {"HSE06": 0.14, "DD-r²SCAN": 0.13, "HISS": 0.15, "r²SCAN": 0.12}, "phonon_energy_meV": {"HSE06": 14, "DD-r²SCAN": 14, "HISS": 15, "r²SCAN": 14}, "Huang_Rhys_factor": {"HSE06": 10.0, "DD-r²SCAN": 9.2, "HISS": 10.0, "r²SCAN": 8.7}}, {"charge": -1, "net_spin_μB": 1, "structure_in_HSE06": "One Ge lies on a 4-fold site of Si, with 3 Si at 2.33 to 2.41 Å and 1 Pt at 2.40 Å. One Pt lies on a 4-fold site of Si, with 3 Si at 2.31 to 2.33 Å and 1 Ge at 2.40 Å. Those two atoms are 2.40 Å apart.", "relaxation_energy_eV": {"HSE06": 0.14, "DD-r²SCAN": 0.13, "HISS": 0.15, "r²SCAN": 0.1}, "phonon_energy_meV": {"HSE06": 11, "DD-r²SCAN": 11, "HISS": 12, "r²SCAN": 11}, "Huang_Rhys_factor": {"HSE06": 13.0, "DD-r²SCAN": 12.0, "HISS": 13.0, "r²SCAN": 9.7}}], "electron_capture": {"reaction": "Ge_Si–Pt_Si(0) + e⁻ → Ge_Si–Pt_Si(-1)", "centre": "neutral", "energy_released_eV": {"HSE06": 0.21, "DD-r²SCAN": 0.25, "HISS": 0.34, "r²SCAN": 0.05}, "barrier_rests_on_an_extended_curve_in": "HSE06, DD-r²SCAN and HISS", "barrier_on_the_curves_eV": {"HSE06": 0.01, "DD-r²SCAN": 0.03, "HISS": 0.07, "r²SCAN": 0.01}, "Marcus's_barrier_eV": {"HSE06": 0.01, "DD-r²SCAN": 0.03, "HISS": 0.06, "r²SCAN": 0.01}, "emitted_light_eV": {"HSE06": 0.07, "DD-r²SCAN": 0.12, "HISS": 0.19}, "absorbed_light_that_frees_the_carrier_eV": {"HSE06": 0.35, "DD-r²SCAN": 0.38, "HISS": 0.49, "r²SCAN": 0.17}, "no_cross_section": "No usable electron–phonon coupling was obtained."}, "hole_capture": {"reaction": "Ge_Si–Pt_Si(-1) + h⁺ → Ge_Si–Pt_Si(0)", "centre": "attractive", "energy_released_eV": {"HSE06": 0.93, "DD-r²SCAN": 0.9, "HISS": 1.08, "r²SCAN": 0.73}, "barrier_on_the_curves_eV": {"HSE06": "not found, as the level stops moving", "DD-r²SCAN": "not found, as the level stops moving", "HISS": "not found, as the level stops moving", "r²SCAN": "not found, as the level stops moving"}, "Marcus's_barrier_eV": {"HSE06": 1.09, "DD-r²SCAN": 1.12, "HISS": 1.42, "r²SCAN": 0.83}, "emitted_light_eV": {"HSE06": 0.79, "DD-r²SCAN": 0.77, "HISS": 0.93, "r²SCAN": 0.6}, "absorbed_light_that_frees_the_carrier_eV": {"HSE06": 1.07, "DD-r²SCAN": 1.03, "HISS": 1.23}, "no_cross_section": "The curves give none."}, "agreement_between_methods": {"the_level_lies": {"in the gap's upper half": "HSE06, DD-r²SCAN, HISS and r²SCAN"}, "the_electron's_capture_is": {"inverted": "HSE06, DD-r²SCAN and HISS", "not inverted": "r²SCAN"}, "the_hole's_capture_is": {"inverted": "HSE06, DD-r²SCAN, HISS and r²SCAN"}, "range_of_λ_among_the_hybrids_as_percent_of_its_mean": 14}, "atoms_in_HSE06": {"orbital_that_takes_the_carrier": "By Löwdin's projections at x = 0.5 and one k-point, which can make like atoms differ, it has 16% on Pt1 (mostly d), 16% on Si1 (mostly p) and 15% on Si3 (mostly p), and 11% on the half of the atoms that is furthest from the defect.", "bonds_and_near_distances_that_change_most_Å_from_0_to_-1": ["Si4–Ge1 2.357 → 2.409", "Si6–Ge1 2.457 → 2.409", "Si10–Si1 2.320 → 2.363", "Si7–Si1 2.416 → 2.381", "Si9–Si3 2.397 → 2.364", "Si8–Si2 2.416 → 2.385"], "columns": "atom | place at x = 0, in Å from the defect's middle | move to x = 1, in Å | moments at x = 0 and 1, in μB", "nearest_atoms": ["Ge1 | -0.63 -0.81 0.64 | -0.15 0.11 -0.08 | 0.00 0.02", "Pt1 | 0.63 0.81 -0.64 | 0.08 -0.01 0.05 | 0.00 0.25", "Si1 | -0.52 2.27 -2.03 | -0.09 -0.13 0.09 | 0.00 0.12", "Si2 | 2.03 2.27 0.52 | 0.13 -0.03 -0.03 | 0.00 0.02", "Si3 | 1.97 -0.58 -1.97 | 0.09 0.07 0.02 | 0.00 0.12", "Si4 | 0.73 -2.06 2.10 | -0.05 0.10 -0.10 | 0.00 0.02", "Si5 | -2.10 -2.05 -0.73 | -0.06 -0.02 -0.01 | 0.00 0.00", "Si6 | -1.97 0.77 1.97 | -0.07 0.00 0.03 | 0.00 0.02", "Si7 | -1.92 0.81 -3.35 | -0.06 -0.01 -0.01 | 0.00 0.01", "Si8 | 3.35 0.81 1.92 | 0.06 0.01 0.02 | 0.00 0.02", "Si9 | 3.35 0.79 -3.35 | 0.06 -0.01 -0.02 | 0.00 0.01", "Si10 | 0.73 3.60 -3.47 | -0.03 -0.10 0.09 | 0.00 0.01"]}, "curves_in_HSE06": {"columns": "x | Q in u½Å | the cell's energy in eV above its own minimum, of Ge_Si–Pt_Si(0) | of Ge_Si–Pt_Si(-1). Brackets mark a point that the curve leaves out, as one charge's electrons are changing their state there or before it, and a dash one that wasn't obtained.", "points": ["-2.71 | -9.01 | 2.600 | –", "-2.03 | -6.76 | 1.409 | –", "-1.39 | -4.60 | 0.621 | –", "-0.77 | -2.57 | 0.180 | (0.304)", "0.00 | 0.00 | 0.000 | (0.142)", "0.25 | 0.83 | 0.016 | 0.078", "0.50 | 1.66 | 0.056 | 0.033", "0.75 | 2.49 | 0.108 | 0.008", "1.00 | 3.32 | (0.143) | 0.000", "2.04 | 6.77 | (0.286) | 0.238", "2.59 | 8.61 | (0.603) | 0.620", "3.31 | 10.98 | – | 1.395", "4.09 | 13.59 | – | 2.578"]}, "host_crystal": {"primitive_cell_Å": ["0.0000 2.7221 -2.7221", "-2.7221 -2.7221 0.0000", "0.0000 2.7221 2.7221"], "supercell_matrix": [[-3, -6, -3], [-3, 0, 3], [-3, 0, -3]], "nearest_image_Å": 16.3, "means_over_directions_in_HSE06": {"optical_permittivity": 11.22, "static_permittivity": 11.2}, "masses_of_one_band_and_valley_in_HSE06": {"electron": {"density_of_states": 0.32, "harmonic_mean": 0.26}, "hole": {"density_of_states": 0.57, "harmonic_mean": 0.22}}}, "notes_on_the_results": {"notes_with_values_in_HSE06_unless_they_name_another_method": ["In the search for starts Ge_Si–Pt_Si(0) had another spin within 0.1 eV, so its spin is undecided.", "In the search for starts this pair at 0 and -1 lay above its separated parts at every Fermi level, so there it isn't bound, and would last only while they can't move.", "In HSE06, DD-r²SCAN, HISS and r²SCAN the level stops moving along the line before it reaches the valence band. An excited state, which an extended curve may follow, or other motions could still take it there, so this doesn't show that holes are captured slowly.", "In HSE06, DD-r²SCAN, HISS and r²SCAN the carrier changes its orbital on the defect between the minima. The curves keep to one orbital, so barriers beyond that change are less sure."]}, "run_times": ["HSE06 relaxation and search for lower electronic states in our DFT code, 3 runs (216 atoms): 40 to 64 s each on one H100.", "HSE06 in our DFT code: both charges' relaxations, the points of both curves, and the searches for lower electronic states (216 atoms): 337 s on one H100.", "HSE06 relaxation of the perfect supercell, and band edges in the primitive cell, in our DFT code (216 atoms): 14 s on one H100.", "HSE06 electron–phonon couplings with the band edges in our DFT code (216 atoms): 265 s on one H100.", "DD-r²SCAN in our DFT code: both charges' relaxations, the points of both curves, and the searches for lower electronic states (216 atoms): 1,194 s on one H100.", "DD-r²SCAN relaxation of the perfect supercell, and band edges in the primitive cell, in our DFT code (216 atoms): 26 s on one H200.", "HISS in our DFT code: both charges' relaxations, the points of both curves, and the searches for lower electronic states (216 atoms): 388 s on one H100.", "HISS relaxation of the perfect supercell, and band edges in the primitive cell, in our DFT code (216 atoms): 37 s on one H200.", "r²SCAN in our DFT code: both charges' relaxations, the points of both curves, and the searches for lower electronic states (216 atoms): 5,997 s on 32 vCPUs (AMD EPYC 9755).", "r²SCAN relaxation of the perfect supercell, and band edges in the primitive cell, in our DFT code (216 atoms): 57 s on 32 vCPUs (AMD EPYC)."]}